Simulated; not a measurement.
{"formula": "DyS", "space_group": "Fm-3m", "property": "optical response and colour of a metal", "method": {"name": "r²SCAN", "program": "our DFT code", "known_error": "In our tests on 21 metals, its reflectance near 633 nm missed the measured one by 4 percentage points in the median, but by 19 to 28 in copper, TiN and AuAl₂, and in an earlier test by 38 in VN."}, "notes": ["The spectrum is that of independent particles, without local fields or spin–orbit coupling. The free electrons' damping isn't calculated, but taken as 0.1 eV. The transitions between bands are smeared by 0.1 eV, and their lifetimes, which would smooth peaks and dips, are left out.", "A reflectance is a flat surface's at normal incidence, and the colour is that of its mirror reflection in daylight. They and ε are means over polarisations. The film is free-standing and has that mean ε, and the sunlight is AM1.5G. The sphere is far smaller than the wavelength, and a value for a range is a mean over photon energy.", "The 4f electrons of Dy are held in the core, so every transition from or to them is missing.", "The lowest plasmon is taken as the first energy at which ε₁ rises through zero with an ε₂ under 2, or under 5 if that zero is sharp. The strongest peak of energy loss can lie far higher.", "The remaining notes are on the crystal's structure and ground state.", "Dy is calculated as trivalent, with its 4f electrons held in the core, so their moment and levels are left out. Its PAW file is pslibrary's, regenerated with an added f projector that was set by agreement with VASP."], "values": {"unscreened_plasma_energy_of_free_electrons_eV": 7.14, "lowest_plasmon_eV": 3.09, "interband_onset_eV": null, "width_of_clear_window_above_plasmon_eV": 0.0, "reflectance_percent": {"450 nm": 51, "550 nm": 82, "633 nm": 89, "650 nm": 89}, "permittivity_at_633_nm": {"ε1": -8.5, "ε2": 1.7}, "interband_ε2": {"0.5 eV": 4.7, "0.75 eV": 2.0, "1 eV": 1.3, "1.25 eV": 1.3, "1.5 eV": 1.1, "2 eV": 1.0, "3 eV": 1.1, "5 eV": 2.8}, "plasmonic_quality_−ε1/ε2_at_633_nm": 4.9, "colour_CIELAB": {"L*": 92, "a*": -5, "b*": 26, "C*": 26}, "sunlight_absorbed_by_an_opaque_piece_percent": 18, "daylight_through_a_10_nm_film_percent": 76, "absorption_of_a_small_sphere_in_water_um2_per_um3": {"400 to 700 nm": 70, "700 to 1350 nm": 1.7}, "mean_interband_ε2_from_800_to_2500_nm": 1.8}, "structure": {"cell": {"a": 5.503}, "sites": [["Dy", "4a", 0, 0, 0], ["S", "4b", 0.5, 0.5, 0.5]], "relaxed_in": "r²SCAN", "starting_structure": "a calculated one from the Materials Project"}, "ground_state": {"method": "r²SCAN", "program": "our DFT code", "energy_above_hull_meV_per_atom": 0, "magnetic_order_without_4f_moments": "none"}, "notes_on_the_results": {"notes": ["With the transitions between bands, the lowest plasmon lies at 3.09 eV, where the mean ε₁ rises through zero and ε₂, with the free electrons' part, is 1.3.", "The mean ε₂ of the transitions between bands is already over 1 at 0.3 eV, the lowest energy that is looked at, so no onset is given. But it falls under 1 higher up. Counting only energies below 5 eV, it stays there longest from 3.46 eV, and that stretch ends at 4.18 eV. It is over 1 at the plasmon, so no clear window, in which it would stay under 1, opens there.", "Between 0.5 and 5 eV, a small sphere of it in water absorbs with its most prominent peak at 2.45 eV, where its cross-section for each volume is 198 μm² per μm³ and ε is −3.4 + 1.3i. The sphere's plasmon needs ε₁ near −3.5 and a small ε₂."]}, "run_times": {"this_property": ["Our DFT code, r²SCAN single point with independent-particle optics (2 atoms, 11×11×11 k-mesh, 18 empty bands): 13 s on 4 vCPUs (AMD EPYC)."]}}